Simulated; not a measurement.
{"formula": "Ba5OSe4", "space_group": "I4", "property": "effective masses", "method": {"name": "r²SCAN+rVV10 without spin–orbit coupling or phonons, as the bare bands' conductivity masses, averaged over each edge's carriers at 300 K", "program": "The DFT code and BoltzTraP2 26.3.1", "known_error": "In our tests against HSE06 with spin–orbit coupling, r²SCAN's mean masses were 8% off for the electrons of 12 semiconductors and 13% off for the holes of nine, which were mostly too light."}, "notes": ["A carrier's mass is the harmonic mean over directions.", "The distance to the next band is the least at one k-point, among the states within 0.1 eV of the edge.", "Spin–orbit coupling splits a degenerate valence top, and can make the holes' density-of-states mass lighter.", "Coordinates of k are in the reciprocal axes of the conventional cell.", "The remaining notes are on the crystal's structure and ground state.", "The gap in r²SCAN+rVV10 is typically 20 to 30% too narrow, by our tests."], "structure": {"cell": {"a": 10.071, "c": 6.557}, "sites": [["Ba", "2a", 0, 0, 0], ["Ba", "8c", 0.0894, 0.2741, 0.4414], ["O", "2a", 0, 0, 0.3828], ["Se", "8c", 0.093, 0.3008, 0.9374]], "relaxed_in": "r²SCAN+rVV10", "starting_structure": "a calculated one from the Alexandria database"}, "values": {"electron_mass_mₑ": 0.57, "electron_masses_by_direction_mₑ": {"in the ab plane": 0.5, "along c": 0.82}, "electron_density_of_states_mass_mₑ": 0.76, "effective_density_of_conduction_states_at_300_K_per_cm3": 1.7e+19, "conduction_bottom_at": "zone-boundary point k = (1, 0, 0)", "distance_to_the_next_conduction_band_eV": 0.35, "hole_mass_mₑ": 0.97, "hole_masses_by_direction_mₑ": {"in the ab plane": 0.72, "along c": 3.1}, "hole_density_of_states_mass_mₑ": 2.5, "effective_density_of_valence_states_at_300_K_per_cm3": 9.9e+19, "valence_top_at": "Γ", "distance_to_the_next_valence_band_eV": 0.0}, "ground_state": {"method": "r²SCAN+rVV10", "program": "dft", "energy_above_hull_meV_per_atom": 85, "magnetic_order": "none"}, "notes_on_the_results": {"notes": ["Two bands meet at the valence top."]}, "run_times": {"this_property": ["r²SCAN+rVV10 single point with band energies (10 atoms, 32 k-points, bands at 28 k-points): 23 s on 4 vCPUs (AMD EPYC).", "r²SCAN+rVV10 single point with band energies, 5 runs (10 atoms, 32 k-points): from 28 s (bands at 189 k-points) to 42 s (bands at 320 k-points) on 16 vCPUs (AMD EPYC), summing to 2.6 min.", "BoltzTraP2, band interpolation and Boltzmann transport (10 atoms, 7 bands, 688 irreducible k-points): 15 s on 4 vCPUs (AMD EPYC).", "Together these used 44 vCPU-minutes."]}}